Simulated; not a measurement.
{"formula": "C12H26N8O10Pt", "space_group": "P-1", "property": "band gap under pressure", "method": {"name": "r²SCAN+rVV10, from cells of slightly less and more volume with the shape and atoms relaxed, at 0 K", "program": "dft", "known_error": "In our tests of r²SCAN on nine mostly stiff crystals without moments, the gap's dE/d ln V was on average 1.0 eV from the measured one and its dE/dP 7 meV per GPa, though a soft crystal's error per GPa can be many times that."}, "notes": ["Its molecules, chains or layers are only weakly bound to one another, so the modulus, and any slope per GPa, is rough.", "The slopes leave out spin–orbit coupling, which can change them.", "The remaining notes are on the crystal's structure and ground state.", "In a crystal of molecules, the gap in r²SCAN+rVV10 was typically 35 to 45% narrower than by G₀W₀ in our tests.", "With spin–orbit coupling a gap in r²SCAN+rVV10 is usually too narrow, so it needn't be nearer the real one than the gap without."], "caution": "The crystal's structure or ground state is in some doubt; see the notes after the results.", "values": {"gap_slope_with_pressure_meV_per_GPa": -96.7, "gap_slope_with_log_volume_eV": 1.46, "least_direct_gap_slope_with_log_volume_eV": 2.18, "hydrostatic_bulk_modulus_GPa": 15.1}, "structure": {"cell": {"a": 7.303, "b": 7.386, "c": 10.587, "alpha": 69.54, "beta": 73.81, "gamma": 73.94}, "sites": [["Pt", "1a", 0, 0, 0], ["C", "2i", 0.0223, 0.7434, 0.6212], ["C", "2i", 0.0764, 0.7037, 0.4942], ["C", "2i", 0.1647, 0.1585, 0.3423], ["C", "2i", 0.2401, 0.1007, 0.2135], ["C", "2i", 0.2294, 0.148, 0.5553], ["C", "2i", 0.2786, 0.6026, 0.4487], ["O", "2i", 0.2869, 0.5869, 0.8649], ["O", "2i", 0.2866, 0.8892, 0.9451], ["O", "2i", 0.3494, 0.0977, 0.6311], ["O", "2i", 0.4608, 0.2914, 0.8844], ["O", "2i", 0.4023, 0.4667, 0.1447], ["N", "2i", -0.0499, 0.7331, 0.1336], ["N", "2i", 0.0449, 0.2439, 0.5913], ["N", "2i", 0.2851, 0.1078, 0.4303], ["N", "2i", 0.4506, 0.4711, 0.8679], ["H", "2i", 0.041, 0.2748, 0.7687], ["H", "2i", 0.1866, 0.2822, 0.8624], ["H", "2i", 0.1631, -0.0096, 0.2172], ["H", "2i", 0.1241, 0.6997, 0.6888], ["H", "2i", 0.0481, 0.618, 0.1066], ["H", "2i", 0.2845, 0.5376, 0.3694], ["H", "2i", 0.3002, 0.7826, 0.9035], ["H", "2i", 0.2108, 0.2273, 0.1249], ["H", "2i", 0.3958, 0.0405, 0.1987], ["H", "2i", 0.3327, 0.4898, 0.536], ["H", "2i", 0.3752, 0.7091, 0.4052], ["H", "2i", 0.3583, 0.8289, 1.0217], ["H", "2i", 0.4282, 0.0331, 0.4055]], "relaxed_in": "r²SCAN+rVV10", "starting_structure": "a measured one from the Crystallography Open Database"}, "ground_state": {"method": "r²SCAN+rVV10", "program": "dft", "energy_above_hull_meV_per_atom": 275, "band_gap_eV": 3.36, "band_gap_with_spin_orbit_eV": 3.1, "magnetic_order": "none"}, "notes_on_the_results": {"notes": ["With 2% less and more volume (steps of 0.02 in ln V), and the shape and atoms relaxed, the pressure changes by +0.32 and −0.28 GPa, which is a bulk modulus of 15.1 GPa. Each 1% of volume changes a by 0.08%, b by 0.35% and c by 0.45%, and the angles too.", "The r²SCAN+rVV10 gap changes by −33 meV when squeezed and by +26 meV when stretched, so dE/d ln V is 1.46 eV and dE/dP is −96.7 meV per GPa.", "The least direct gap changes by −45 meV when squeezed and by +42 meV when stretched, so its dE/d ln V is 2.18 eV and its dE/dP is −144.5 meV per GPa.", "The remaining notes are on the crystal's structure and ground state.", "The crystal's relaxation moved far from the starting structure.", "Its volume ends 8% smaller than in the measured structure from which it began. The calculation leaves out thermal and zero-point expansion."]}, "run_times": {"this_property": ["r²SCAN+rVV10 relaxation in a fixed cell, 9 runs (57 atoms, 75 k-points): from 45 s (2 steps) to 3.7 min (12 steps) on 16 vCPUs (Intel Xeon), summing to 17 min.", "r²SCAN+rVV10 single point with band energies, 3 runs (57 atoms, 24 k-points, bands at 53 k-points): 21 to 29 s each on 16 vCPUs (Intel Xeon), summing to 76 s.", "Together these used 5.0 vCPU-hours."]}}